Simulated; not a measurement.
{"property": "binding of a point defect to a dislocation", "host": "GaAs", "host_structure": "zinc-blende", "dislocation": "30° Shockley partial", "burgers_vector": "1/6⟨112⟩, 2.31 Å long", "line": "⟨110⟩", "glide_plane": "{111}", "core": "Ga core", "form": "glide set, with its core atoms paired along the line", "defect": "P in place of Ga", "series": ["Substitutes for Ga, and its vacancy, at the 30° Shockley partial (Ga core) in GaAs, by defect", "P in place of Ga at the dislocations of GaAs, by dislocation"], "definition": "The defect's energy in the perfect crystal less that at its best place found at the core, each over the same cell without it, so that a positive value means attraction. The defect is defined by the atoms added and removed, and may take any shape. The main value has the Fermi level at the middle of each method's own gap, and on each side the charge that HSE06 makes stable there, among those found. The cores' own bands keep their filling. The guest has left its site and is bonded to Ga, as when it changes places with a neighbour, both at the core and in the perfect crystal. No start had the guest and that neighbour far apart, which may be lower still.", "cell": "A periodic cell of 576 atoms, 16.0 Å long along the line, has two straight dislocations of opposite sign, joined by a ribbon of intrinsic stacking fault. Each lies 19 Å from the nearest other, and the cell was strained to cancel its mean stress, except along the line. The two cores are chemically unlike, and can carry opposite charges, which shifts each one's electrostatic potential. One dislocation takes the defect.", "method": "Plane-wave PAW DFT in our DFT code, at 0 K, with no vibrations or spin–orbit coupling. Every run has a cutoff of 330 eV (the middle of its fade, and below the program's default for many elements), with our DFT code's larger frozen core for As, and Gaussian smearing of 0.01 eV. r²SCAN relaxed the structures, at its own lattice. The values in HSE06 and a dielectric-dependent r²SCAN hybrid (8.6% exact exchange, which is 1/ε∞ in r²SCAN) are single points on those. Each supercell's energy follows our DFT code's search for lower electronic states, magnetic ones included. The reference is a perfect supercell of 576 atoms with the same length along the line. Forces are under 0.02 eV/Å, at the k-point (¼, ¼, ¼). Charged cells have Kumagai and Oba's correction, with r²SCAN's static permittivity (a mean of 13.7), and the two cells are aligned by the potential at the atoms farthest from the cores. A charge counts only where our own test finds its carriers bound to the defect, and not spread through the cell or along a core. A carrier that only a hybrid's own relaxation would trap is missed.", "search": "At the core the learned potential PET-MAD made 62 relaxations, from unlike sites and from random leaps. At each charge of the main search another learned potential relaxed 42 starts. DFT relaxed 28 structures: the lowest of those and some sites picked for their strain or bonding, and at other charges its own lowest and some with a bond opened, and some in which the guest had changed places with a neighbour, on selected bonds only. The perfect crystal was searched likewise, with 18 in DFT, some from such a change of places.", "known_errors": "This kind of calculation missed its small check against measurements. In Si, r²SCAN binds neutral O 44% and neutral B 90% more strongly than measured, and neutral Au 53% more weakly, though measurements average over sites. A weaker check of sites, mostly against images of nitride alloys, passed with 9 of 10: in eight cases in GaN, AlN and diamond (four from one experiment) r²SCAN puts the solute on the observed side of the core, as its size alone would, and in GaN it picks the dislocation that gathers more Al, but not the one that gathers more Mg. Binding energies in other hosts, and the charge levels, are unchecked. In 15 repeats, a cell with 1.8 times the atoms changed r²SCAN's binding by 0.025 eV (3%) on average, and by up to 0.08 eV (20%) for a charged dopant in GaAs. In 5, a longer line changed it by 0.016 eV (1%) on average. In 29 random cases, two searches from different seeds, one twice as wide and neither with exchanges of atoms, gave main values within 0.05 eV in 25. For a vacancy and an interstitial in SiC they differed by 0.6 and 0.7 eV (19 and 66%). In 6 cases the energy at some charge differed by over 0.1 eV, so the other charges and the levels are less sure. On 67 bindings in 14 semiconductors, r²SCAN in VASP differed by 0.024 eV (2%) on average, and at most by 0.18 eV (43%), for Cu in InP. That leaves out five in which VASP ended in another spin state, and those in which it gave no value. In 58 tests of r²SCAN, PBEsol and RPBE on small cells, these settings gave forces within 0.5% of those at 600 eV with the default cores.", "doubts": ["A charged defect's binding here includes the electrostatic potential of a charged line, which depends on the distance to the other core, and in a real crystal on its screening."], "charge": {"at_the_core": 2, "in_the_perfect_crystal": 1}, "binding_energy_eV": {"r²SCAN": 1.43, "HSE06": 1.56, "dielectric-dependent r²SCAN hybrid": 1.49}, "agreement": "All find attraction. They span 0.13 eV, or 9% of their mean size.", "by_charge": {"+2": {"r²SCAN at the core": "1 As + 3 Ga at 2.36–2.41 Å, 0.0 μB", "r²SCAN in the perfect crystal": "1 As + 3 Ga at 2.40–2.45 Å, 0.0 μB", "binding_eV": {"r²SCAN": 1.74, "HSE06": 1.8}}, "+1": {"r²SCAN at the core": "1 As + 3 Ga at 2.36–2.41 Å, 1.0 μB", "r²SCAN in the perfect crystal": "3 Ga + 1 As at 2.40–2.50 Å, 1.0 μB", "binding_eV": {"r²SCAN": 1.3, "HSE06": 1.36}}, "0": {"r²SCAN at the core": "1 As + 3 Ga at 2.31–2.44 Å, 0.0 μB", "r²SCAN in the perfect crystal": "3 Ga + 1 As at 2.36–2.58 Å, 0.0 μB", "binding_eV": {"r²SCAN": 1.03, "HSE06": 1.14}}, "−1": {"r²SCAN at the core": "not calculated", "r²SCAN in the perfect crystal": "3 As at 2.41–2.43 Å, 1.0 μB, and metastable, as freeing carriers to a band gains 0.85 eV"}, "−2": {"r²SCAN at the core": "changes the other dislocation's bonds, probably by passing carriers to it", "r²SCAN in the perfect crystal": "leaves electrons in a band"}}, "charge_levels": {"about": "Transitions between the charges that count, in eV above the perfect crystal's valence edge, so with no shallow, hydrogen-like ones. HSE06 has only the charges that r²SCAN makes stable, or nearly so, in or near its gap, at the core or in the crystal. The core's are given only within the window in which the clean core stays neutral, as judged by the clean array's bands and by opening a bond to trap two carriers.", "r²SCAN": {"crystal's_gap": 0.96, "in_the_perfect_crystal": {"+2/+1": 0.16, "+1/0": 0.54}, "window": [0.18, 0.88], "at_the_core": {"+2/+1": 0.61, "+1/0": 0.8}, "binding_eV_with_the_Fermi_level_at_the_window's_ends": [1.72, 1.03]}, "HSE06": {"crystal's_gap": 1.36, "in_the_perfect_crystal": {"+2/+1": 0.44, "+1/0": 0.78}, "window": [0.42, 1.27], "at_the_core": {"+2/+1": 0.88, "+1/0": 1.01}, "binding_eV_with_the_Fermi_level_at_the_window's_ends": [1.8, 1.14]}}, "by_place": {"about": "r²SCAN's binding at each unlike place that it relaxed, with the charge 0 there and in the perfect crystal. It leaves out 2 where the defect didn't hold that charge or the other dislocation changed, which may be lower. In the crystal the guest has changed places with a neighbour, so a place where it has kept its site is omitted, unless that is the best. Where the guest has left its site, x and y are its own, and the volume is that site's.", "columns": ["x from the core's middle (Å)", "y", "the clean site's volume (% over the crystal's)", "nearest atoms", "binding (eV)"], "rows": [[-2.2, -0.3, -0.4, "1 As + 3 Ga at 2.31–2.44 Å", 1.03], [-2.0, -0.2, -1.0, "3 Ga at 2.28–2.38 Å", 0.96], [2.3, -0.3, -0.4, "3 Ga at 2.28–2.38 Å", 0.95]]}, "structures_in_r²SCAN": {"about": "Of the main states. Atoms are given in Å from the guest, with z along the line, and at the core y normal to {111}. The crystal's nearest neighbours are 2.45 Å apart. A Löwdin charge depends on its basis, and suits only a comparison of the two places.", "clean_core": {"period_ang": 8.02, "in_8.02_ang_of_line": {"rings_of_3_4_5_or_7_atoms": {"5": 3}, "atoms_without_their_four_usual_neighbours": {"Ga bonded to 3 As and 1 Ga": 2}}, "shortest_and_longest_bonds_ang": {"Ga–As": [2.41, 2.56], "Ga–Ga": [2.48, 2.48]}, "least_and_greatest_bond_angle_deg": [88, 129]}, "at_the_core": {"ang_from_the_core's_middle": 3.1, "side": "the extra half-plane's (compressed)", "clean_site's_Voronoi_volume_percent_over_the_crystal's": -0.4, "clean_site's_neighbours": {"As": 3, "Ga": 1}, "electron's_potential_energy_at_the_clean_site_over_the_far_atoms'_eV": 0.65, "nearest_atoms": "1 As + 3 Ga at 2.36–2.41 Å", "ang_off_its_site": 2.44, "host_atoms_that_moved_over_0.3_bonds": 1, "Lowdin_charge_e": 0.0, "moment_added_to_the_cell_muB": 0.0, "charge_correction_eV": 0.21, "shape": "The guest has left its site and is bonded to Ga, as when it changes places with a neighbour. The clean site is the one that it has left.", "atoms": ["P 0.00 0.00 0.00", "As 0.04 -2.25 0.69", "Ga -1.08 0.69 -2.03", "Ga 2.29 0.73 -0.18", "Ga -1.12 0.84 1.96", "As -3.37 -0.09 -1.87", "As 3.44 -0.11 1.77", "As -1.09 3.15 -2.01", "As 2.00 -3.35 -0.39", "As 0.05 0.04 3.94", "As 2.32 3.17 -0.16", "As -1.12 3.25 1.97", "As -2.10 -3.36 0.26", "As -3.36 -0.11 2.14", "As 3.40 -0.07 -2.24", "As 0.05 -0.03 -4.07", "Ga 0.08 -2.32 3.49"]}, "in_the_perfect_crystal": {"nearest_atoms": "3 Ga + 1 As at 2.40–2.50 Å", "ang_off_its_site": 2.56, "host_atoms_that_moved_over_0.3_bonds": 1, "Lowdin_charge_e": -0.03, "moment_added_to_the_cell_muB": 1.0, "guest's_Hirshfeld_moment_muB": 0.17, "charge_correction_eV": 0.05, "shape": "The guest has left its site and is bonded to Ga, as when it changes places with a neighbour.", "atoms": ["P 0.00 0.00 0.00", "Ga -1.14 0.71 -1.98", "Ga 2.29 0.71 0.00", "Ga -1.14 0.71 1.98", "As 0.00 -2.50 0.00", "As -1.15 3.17 -2.00", "As -1.15 3.17 2.00", "As 2.31 3.17 0.00", "As -3.46 -0.10 -2.00", "As -3.46 -0.10 2.00", "As 3.46 -0.10 -2.00", "As 0.00 -0.10 -4.00", "As 3.46 -0.10 2.00", "As 0.00 -0.10 4.00", "As -2.38 -3.41 0.00", "As 1.19 -3.41 -2.07", "As 1.20 -3.41 2.07"]}}, "run_times": ["r²SCAN relaxation of the host alone in the dipole's cell, with a search for lower electronic states, in our DFT code (576 atoms): 48 s on one H200.", "a search of a defect's sites and shapes, with the learned potential PET-MAD, 2 runs (576 atoms): 173 to 276 s each on 16 vCPUs (AMD EPYC).", "r²SCAN relaxation of the defect in the dipole's cell, with a search for lower electronic states, in our DFT code, 28 runs (576 atoms): 47 to 311 s each on one H100.", "relaxations with a learned potential, and not DFT, 9 runs (576 atoms): 2 to 11 s each on one shared H100.", "r²SCAN relaxation of the host after the guest has left, in the dipole's cell, with a search for lower electronic states, in our DFT code, 3 runs (576 atoms): 48 to 52 s each on one H100.", "HSE06 single point of the defect in the dipole's cell, with a search for lower electronic states, in our DFT code, 3 runs (576 atoms): 99 to 114 s each on one H100.", "HSE06 single point of the host alone in the dipole's cell, with a search for lower electronic states, in our DFT code (576 atoms): 93 s on one H100.", "r²SCAN relaxation of carriers that the clean core traps, in the dipole's cell, with a search for lower electronic states, in our DFT code, 2 runs (576 atoms): 45 to 261 s each on one H200.", "HSE06 single point of carriers that the clean core traps, in the dipole's cell, with a search for lower electronic states, in our DFT code (576 atoms): 93 s on one H200.", "dielectric-dependent r²SCAN hybrid single point of the defect in the dipole's cell, with a search for lower electronic states, in our DFT code (576 atoms): 124 s on one H100.", "dielectric-dependent r²SCAN hybrid single point of the host alone in the dipole's cell, with a search for lower electronic states, in our DFT code (576 atoms): 113 s on one H200.", "r²SCAN relaxation of the host alone in the perfect supercell, with a search for lower electronic states, in our DFT code (576 atoms): 41 s on one H100.", "r²SCAN relaxation of the defect in the perfect supercell, with a search for lower electronic states, in our DFT code, 18 runs (576 atoms): 46 to 202 s each on one H100.", "HSE06 single point of the defect in the perfect supercell, with a search for lower electronic states, in our DFT code, 3 runs (576 atoms): 94 to 111 s each on one H100.", "HSE06 single point of the host alone in the perfect supercell, with a search for lower electronic states, in our DFT code (576 atoms): 87 s on one H200.", "dielectric-dependent r²SCAN hybrid single point of the defect in the perfect supercell, with a search for lower electronic states, in our DFT code (576 atoms): 132 s on one H100.", "dielectric-dependent r²SCAN hybrid single point of the host alone in the perfect supercell, with a search for lower electronic states, in our DFT code (576 atoms): 114 s on one H200."]}